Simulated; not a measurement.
{"formula": "Sc2S2ICl", "space_group": "Pmm2", "property": "electric field gradients and quadrupole couplings", "method": {"name": "r²SCAN+rVV10", "program": "dft", "known_error": "In our tests on 74 crystals, 83 quadrupole couplings of various elements lay typically 10% from the measured ones, and within 25% four times in five, though small ones can be far off."}, "notes": ["The gradients are for atoms at rest. Vzz is the tensor's principal value of largest size. A coupling is the size of eQVzz/h, for the isotope's tabulated quadrupole moment Q (Stone, IAEA, INDC(NDS)-0833, 2021). A site's number counts its element's sites in the structure's order.", "Spin–orbit coupling is left out, which can move the gradients at and beside I. In our tests it moved some heavy elements' by next to nothing, and Bi's in Bi₂Se₃ by over half.", "The remaining notes are on the crystal's structure and ground state.", "The gap in r²SCAN+rVV10 is typically 20 to 30% too narrow, by our tests.", "With spin–orbit coupling a gap in r²SCAN+rVV10 is usually too narrow, so it needn't be nearer the real one than the gap without."], "caution": "Some of these results are doubtful; see the notes after them.", "values": {"sites": {"Sc1": {"Vzz_1e21_V_per_m2": -0.95, "asymmetry": 0.22, "isotope": "45Sc", "quadrupole_coupling_size_MHz": 5.04, "highest_NQR_line_MHz": 1.07}, "Sc2": {"Vzz_1e21_V_per_m2": -0.146, "asymmetry": 0.36, "isotope": "45Sc", "quadrupole_coupling_size_MHz": 0.775, "highest_NQR_line_MHz": 0.164}, "S1": {"Vzz_1e21_V_per_m2": 1.11, "asymmetry": 0.25, "isotope": "33S", "quadrupole_coupling_size_MHz": 1.87, "highest_NQR_line_MHz": 0.945}, "S2": {"Vzz_1e21_V_per_m2": -1.51, "asymmetry": 0.36, "isotope": "33S", "quadrupole_coupling_size_MHz": 2.53, "highest_NQR_line_MHz": 1.29}, "I": {"Vzz_1e21_V_per_m2": -15.9, "asymmetry": 0.27, "isotope": "127I", "quadrupole_coupling_size_MHz": 264, "highest_NQR_line_MHz": 78.0}, "Cl": {"Vzz_1e21_V_per_m2": -4.81, "asymmetry": 0.88, "Vzz_axis": "along b", "isotope": "35Cl", "quadrupole_coupling_size_MHz": 9.51, "highest_NQR_line_MHz": 5.33}}}, "structure": {"cell": {"a": 3.788, "b": 5.084, "c": 8.148}, "sites": [["Sc", "1a", 0, 0, 0], ["Sc", "1d", 0.5, 0.5, 0.2504], ["S", "1b", 0, 0.5, 0.0368], ["S", "1c", 0.5, 0, 0.2163], ["I", "1b", 0, 0.5, 0.5123], ["Cl", "1c", 0.5, 0, 0.7955]], "relaxed_in": "r²SCAN+rVV10", "starting_structure": "a calculated one, made by putting other elements into a structure from the Materials Project or the Crystallography Open Database and relaxing it with the learned potential PET-OMat"}, "ground_state": {"method": "r²SCAN+rVV10", "program": "dft", "energy_above_hull_meV_per_atom": 9, "magnetic_order": "none"}, "notes_on_the_results": {"notes": ["By Löwdin's projections, Cl's p orbital along the axis of Vzz holds 1.88 electrons, and the two across it 1.80 each on average. These counts move charge from anions to cations, so they compare only between sites with like neighbours, and to about 0.03 electron. In our tests an imbalance of under 0.2 electron followed the gradient poorly.", "Where the asymmetry is near 1, Vzz's sign and axis say little."]}, "run_times": {"this_property": ["r²SCAN+rVV10 single point with electric field gradients (6 atoms, 252 k-points): 24 s on 4 vCPUs (Intel Xeon).", "r²SCAN+rVV10 single point (6 atoms, 252 k-points): 32 s on 4 vCPUs (Intel Xeon).", "Together these used 3.7 vCPU-minutes."]}}